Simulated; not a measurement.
{"pair": "Sr–Hg", "atomic_numbers": [38, 80], "series": ["Short-range repulsion between Sr and another atom", "Short-range repulsion between Hg and another atom"], "about": "The energy of two neutral atoms as they're pushed together, over that of the separate atoms in the same method. It sets how an ion scatters and slows in plasma etching, sputtering and implantation. Each value is that of the lowest electronic state found with the nuclei at rest. A real collision can be too fast to stay in that state, and can eject electrons, and in a solid the neighbours change the last few eV.", "method": "All-electron calculations in PySCF, spin-unrestricted, with scalar relativity (spin-free X2C), Gaussian nuclei, density fitting and no spin–orbit coupling. The basis is Dyall's uncontracted all-electron triple-zeta one, to which we added even-tempered diffuse functions, and d and f functions in its gaps. It has no counterpoise correction. Of the functionals, r²SCAN is the main one, and only ωB97M-V has a term for dispersion.", "search": "At each distance r²SCAN searched the spins and the numbers of filled σ, π, δ and φ orbitals, in the like double-zeta basis, with real orbitals and the symmetry C2v. It moved one electron at a time, tried the neighbouring distances' configurations and orbitals, and tried opposite spins on the two atoms. The other methods ranked up to twelve of its configurations within 2 eV of its lowest, in that basis. Its own lowest few and each of theirs were then run in the triple-zeta basis, where each method gives its lowest. They all start from r²SCAN's orbitals, so they can miss a state that it puts higher or lacks, as where Hartree–Fock would part the two spins further, or slide into another of the same symmetry. No solution's stability was tested, so one may be a saddle point, and too high. For each free atom, up to eight within 2 eV were run in every method. A d-block atom was also run from every high-spin filling of its s and d orbitals, and of their hybrids. Under about 100 eV, Hartree–Fock then made a like search of its own for the pair, and gives the lower of its two results. MP2 and CCSD(T) weren't run on that search's states.", "correlated_methods": "CCSD(T) is unrestricted MP2 in the triple-zeta basis, plus the difference between CCSD(T) and MP2 in the double-zeta one, without its highest empty orbitals. For the pair it's the lowest over the configurations that are lowest in r²SCAN, ωB97M-V or MP2. A run with an amplitude over 0.6 has broken down, and isn't counted, for the pair or for an atom. CCSD(T) also needs the same Hartree–Fock determinant in both bases. So under 100 eV it isn't given where a jump in the difference between their MP2 correlation energies suggests otherwise, as at about 0.2% of points. MP2 and CCSD(T) correlate the outer 22 of the 118 electrons, and are given only at distances where a gap still lies between those and the rest. In MP2 tests of four heavy pairs that freeze shallow shells, that raised the repulsion by up to 4% at 20 to 110 eV, and by up to 16% at a few eV.", "formulas": "ZBL, Kr–C and Molière aren't calculations of this pair. They're the general screened Coulomb formulas that simulators of sputtering and implantation use, with the last two on Firsov's screening length, as in SDTrimSP's manual (Mutzke et al., report IPP 2019-02).", "numerical_checks": "A sample of 89 pairs was searched again, about twice as widely. Atoms with open d shells are the hardest to search, and there is one such atom in 39 of those pairs, and two in 14. Of the sample's 1845 distances, the second search was over 0.05 eV lower at 5 (at worst by 0.08 eV, for Mg–La at 2.2 Å, or 4% of its energy of 2.11 eV), and the first at 4 (at worst by 0.12 eV, for Br–Zr at 2 Å, or 7.1% of its energy of -1.67 eV). At 24 test geometries of 12 pairs, a much finer grid, exact integrals on the same density, and dropping fewer nearly dependent functions each moved r²SCAN's repulsion by at most 0.004 eV, and at most 0.7%.", "lab_check": "This sort of pair hasn't been checked against measurements, which we have only for pairs of noble gases. Pairs of noble gases missed our check against 26 curves of 14 pairs, which were fitted to the scattering of fast beams between 1954 and 1974, and mostly come from one review (Leonas, Sov. Phys. Usp. 15, 266 (1973)). At the middles of those curves, from 0.4 to 78 eV, r²SCAN's closest approach is off by a mean 5.4% (the mark was 5%, the signed mean is +3.7% and the worst 13%), CCSD(T)'s by 5.4% and the ZBL formula's by 9.7%. In its changes between pairs, of a mean 0.61 Å, r²SCAN is off by 21% (the mark was a third), with the right sign in 219 of the 222 over 0.1 Å.", "free_atoms_in_r²SCAN": {"Sr": {"spin": 0, "highest_filled_level_eV": -3.58}, "Hg": {"spin": 0, "highest_filled_level_eV": -7.01}}, "energies_eV": [{"distance_Å": 0.35, "r²SCAN": 10310.4, "LDA": 10286.3, "PBE0": 10305.0, "ωB97M-V": 10310.6, "Hartree–Fock": 10326.0, "ZBL": 11141.1, "Kr–C": 9955.0, "Molière": 11413.9}, {"distance_Å": 0.4, "r²SCAN": 7112.1, "LDA": 7091.5, "PBE0": 7107.4, "ωB97M-V": 7112.3, "Hartree–Fock": 7125.2, "ZBL": 7654.9, "Kr–C": 6770.1, "Molière": 8120.5}, {"distance_Å": 0.45, "r²SCAN": 4998.0, "LDA": 4981.3, "PBE0": 4994.0, "ωB97M-V": 4998.3, "Hartree–Fock": 5007.4, "MP2": 5002.7, "CCSD(T)": 5003.8, "ZBL": 5409.2, "Kr–C": 4729.9, "Molière": 5898.1}, {"distance_Å": 0.5, "r²SCAN": 3554.5, "LDA": 3541.3, "PBE0": 3551.5, "ωB97M-V": 3554.9, "Hartree–Fock": 3560.3, "MP2": 3556.2, "CCSD(T)": 3557.4, "ZBL": 3909.9, "Kr–C": 3379.0, "Molière": 4349.6}, {"distance_Å": 0.6, "r²SCAN": 1929.5, "LDA": 1920.5, "PBE0": 1928.0, "ωB97M-V": 1930.3, "Hartree–Fock": 1934.5, "MP2": 1930.6, "CCSD(T)": 1931.5, "ZBL": 2153.3, "Kr–C": 1818.1, "Molière": 2443.3}, {"distance_Å": 0.7, "r²SCAN": 1130.8, "LDA": 1123.7, "PBE0": 1129.8, "ωB97M-V": 1131.5, "Hartree–Fock": 1136.0, "MP2": 1132.4, "CCSD(T)": 1133.3, "ZBL": 1250.2, "Kr–C": 1031.6, "Molière": 1414.7}, {"distance_Å": 0.8, "r²SCAN": 684.8, "LDA": 679.2, "PBE0": 684.2, "ωB97M-V": 685.6, "Hartree–Fock": 689.7, "MP2": 686.7, "CCSD(T)": 687.5, "ZBL": 755.0, "Kr–C": 608.0, "Molière": 836.7}, {"distance_Å": 0.9, "r²SCAN": 420.7, "LDA": 416.6, "PBE0": 420.4, "ωB97M-V": 421.5, "Hartree–Fock": 424.7, "MP2": 422.1, "CCSD(T)": 422.9, "ZBL": 470.5, "Kr–C": 368.3, "Molière": 502.8}, {"distance_Å": 1.0, "r²SCAN": 263.9, "LDA": 260.9, "PBE0": 263.8, "ωB97M-V": 264.8, "Hartree–Fock": 267.2, "MP2": 264.9, "CCSD(T)": 265.7, "ZBL": 301.0, "Kr–C": 227.6, "Molière": 306.0}, {"distance_Å": 1.1, "r²SCAN": 169.8, "LDA": 167.4, "PBE0": 169.8, "ωB97M-V": 170.6, "Hartree–Fock": 172.7, "MP2": 170.5, "CCSD(T)": 171.3, "ZBL": 197.1, "Kr–C": 142.8, "Molière": 188.1}, {"distance_Å": 1.2, "r²SCAN": 111.7, "LDA": 109.8, "PBE0": 111.9, "ωB97M-V": 112.6, "Hartree–Fock": 114.5, "MP2": 112.3, "CCSD(T)": 113.1, "ZBL": 131.7, "Kr–C": 90.58, "Molière": 116.6}, {"distance_Å": 1.3, "r²SCAN": 74.88, "LDA": 73.35, "PBE0": 75.13, "ωB97M-V": 75.75, "Hartree–Fock": 77.6, "MP2": 75.44, "CCSD(T)": 76.25, "ZBL": 89.72, "Kr–C": 57.98, "Molière": 72.76}, {"distance_Å": 1.4, "r²SCAN": 50.99, "LDA": 49.72, "PBE0": 51.32, "ωB97M-V": 51.88, "Hartree–Fock": 53.66, "MP2": 51.55, "CCSD(T)": 52.34, "ZBL": 62.17, "Kr–C": 37.39, "Molière": 45.68}, {"distance_Å": 1.5, "r²SCAN": 35.25, "LDA": 34.21, "PBE0": 35.64, "ωB97M-V": 36.16, "Hartree–Fock": 37.85, "MP2": 35.84, "CCSD(T)": 36.6, "ZBL": 43.74, "Kr–C": 24.25, "Molière": 28.83}, {"distance_Å": 1.6, "r²SCAN": 24.74, "LDA": 23.89, "PBE0": 25.19, "ωB97M-V": 25.66, "Hartree–Fock": 27.25, "MP2": 25.39, "CCSD(T)": 26.09, "ZBL": 31.21, "Kr–C": 15.81, "Molière": 18.27}, {"distance_Å": 1.8, "r²SCAN": 12.77, "LDA": 12.03, "PBE0": 13.18, "ωB97M-V": 13.63, "Hartree–Fock": 14.71, "MP2": 13.39, "CCSD(T)": 13.88, "ZBL": 16.47, "Kr–C": 6.797, "Molière": 7.426}, {"distance_Å": 2.0, "r²SCAN": 6.704, "LDA": 6.219, "PBE0": 7.121, "ωB97M-V": 7.511, "Hartree–Fock": 8.288, "MP2": 7.315, "CCSD(T)": 7.709, "ZBL": 9.036, "Kr–C": 2.961, "Molière": 3.055}, {"distance_Å": 2.2, "r²SCAN": 3.586, "LDA": 3.303, "PBE0": 3.992, "ωB97M-V": 4.33, "Hartree–Fock": 4.821, "MP2": 4.164, "CCSD(T)": 4.483, "ZBL": 5.104, "Kr–C": 1.303, "Molière": 1.27}, {"distance_Å": 2.4, "r²SCAN": 1.966, "LDA": 1.658, "PBE0": 2.33, "ωB97M-V": 2.461, "Hartree–Fock": 2.898, "MP2": 2.248, "CCSD(T)": 2.49, "ZBL": 2.947, "Kr–C": 0.578, "Molière": 0.532}, {"distance_Å": 2.6, "r²SCAN": 1.074, "LDA": 0.693, "PBE0": 1.232, "ωB97M-V": 1.338, "Hartree–Fock": 1.846, "MP2": 1.165, "CCSD(T)": 1.362, "ZBL": 1.73, "Kr–C": 0.258, "Molière": 0.225}, {"distance_Å": 2.8, "r²SCAN": 0.474, "LDA": 0.173, "PBE0": 0.606, "ωB97M-V": 0.694, "Hartree–Fock": 1.252, "MP2": 0.561, "CCSD(T)": 0.718, "ZBL": 1.028, "Kr–C": 0.116, "Molière": 0.095}, {"distance_Å": 3.0, "r²SCAN": 0.148, "LDA": -0.094, "PBE0": 0.256, "ωB97M-V": 0.329, "Hartree–Fock": 0.784, "MP2": 0.231, "CCSD(T)": 0.357, "ZBL": 0.616, "Kr–C": 0.053, "Molière": 0.041}, {"distance_Å": 3.25, "r²SCAN": -0.044, "LDA": -0.234, "PBE0": 0.035, "ωB97M-V": 0.093, "Hartree–Fock": 0.448, "MP2": 0.029, "CCSD(T)": 0.125, "ZBL": 0.328, "Kr–C": 0.02, "Molière": 0.014}, {"distance_Å": 3.5, "r²SCAN": -0.113, "LDA": -0.266, "PBE0": -0.058, "ωB97M-V": -0.015, "Hartree–Fock": 0.266, "MP2": -0.055, "CCSD(T)": 0.02, "ZBL": 0.177, "Kr–C": 0.007, "Molière": 0.005}], "closest_approach": {"about": "The turning point of a head-on collision with that energy in the centre-of-mass frame, by interpolating each method's energies.", "values": [{"energy_eV": 1, "distance_Å": {"r²SCAN": 2.62, "LDA": 2.523, "PBE0": 2.662, "ωB97M-V": 2.691, "Hartree–Fock": 2.898, "MP2": 2.644, "CCSD(T)": 2.698, "ZBL": 2.811, "Kr–C": 2.265, "Molière": 2.255}, "formulas'_errors_in_%_of_r²SCAN's_distance": {"ZBL": 7.3, "Kr–C": -13.6, "Molière": -14.0}, "of_the_methods_but_Hartree–Fock": {"spread_in_%_of_r²SCAN's_distance": 6.7, "against_ZBL": "all stop the atoms closer together"}}, {"energy_eV": 3, "distance_Å": {"r²SCAN": 2.259, "LDA": 2.229, "PBE0": 2.307, "ωB97M-V": 2.331, "Hartree–Fock": 2.386, "MP2": 2.308, "CCSD(T)": 2.337, "ZBL": 2.393, "Kr–C": 1.997, "Molière": 2.004}, "formulas'_errors_in_%_of_r²SCAN's_distance": {"ZBL": 6.0, "Kr–C": -11.6, "Molière": -11.3}, "of_the_methods_but_Hartree–Fock": {"spread_in_%_of_r²SCAN's_distance": 4.8, "against_ZBL": "all stop the atoms closer together"}}, {"energy_eV": 10, "distance_Å": {"r²SCAN": 1.875, "LDA": 1.855, "PBE0": 1.888, "ωB97M-V": 1.902, "Hartree–Fock": 1.933, "MP2": 1.895, "CCSD(T)": 1.91, "ZBL": 1.965, "Kr–C": 1.708, "Molière": 1.734}, "formulas'_errors_in_%_of_r²SCAN's_distance": {"ZBL": 4.8, "Kr–C": -8.9, "Molière": -7.6}, "of_the_methods_but_Hartree–Fock": {"spread_in_%_of_r²SCAN's_distance": 2.9, "against_ZBL": "all stop the atoms closer together"}}, {"energy_eV": 30, "distance_Å": {"r²SCAN": 1.545, "LDA": 1.536, "PBE0": 1.549, "ωB97M-V": 1.554, "Hartree–Fock": 1.57, "MP2": 1.551, "CCSD(T)": 1.558, "ZBL": 1.612, "Kr–C": 1.451, "Molière": 1.491}, "formulas'_errors_in_%_of_r²SCAN's_distance": {"ZBL": 4.3, "Kr–C": -6.1, "Molière": -3.5}, "of_the_methods_but_Hartree–Fock": {"spread_in_%_of_r²SCAN's_distance": 1.4, "against_ZBL": "all stop the atoms closer together"}}, {"energy_eV": 100, "distance_Å": {"r²SCAN": 1.227, "LDA": 1.223, "PBE0": 1.228, "ωB97M-V": 1.229, "Hartree–Fock": 1.234, "MP2": 1.229, "CCSD(T)": 1.231, "ZBL": 1.271, "Kr–C": 1.178, "Molière": 1.232}, "formulas'_errors_in_%_of_r²SCAN's_distance": {"ZBL": 3.6, "Kr–C": -4.0, "Molière": 0.4}, "of_the_methods_but_Hartree–Fock": {"spread_in_%_of_r²SCAN's_distance": 0.6, "against_ZBL": "all stop the atoms closer together"}}, {"energy_eV": 300, "distance_Å": {"r²SCAN": 0.972, "LDA": 0.97, "PBE0": 0.972, "ωB97M-V": 0.973, "Hartree–Fock": 0.974, "MP2": 0.973, "CCSD(T)": 0.973, "ZBL": 1.001, "Kr–C": 0.942, "Molière": 1.004}, "formulas'_errors_in_%_of_r²SCAN's_distance": {"ZBL": 3.0, "Kr–C": -3.1, "Molière": 3.3}, "of_the_methods_but_Hartree–Fock": {"spread_in_%_of_r²SCAN's_distance": 0.4, "against_ZBL": "all stop the atoms closer together"}}, {"energy_eV": 1000, "distance_Å": {"r²SCAN": 0.724, "LDA": 0.723, "PBE0": 0.724, "ωB97M-V": 0.724, "Hartree–Fock": 0.725, "MP2": 0.724, "CCSD(T)": 0.725, "ZBL": 0.743, "Kr–C": 0.706, "Molière": 0.766}, "formulas'_errors_in_%_of_r²SCAN's_distance": {"ZBL": 2.7, "Kr–C": -2.5, "Molière": 5.7}, "of_the_methods_but_Hartree–Fock": {"spread_in_%_of_r²SCAN's_distance": 0.3, "against_ZBL": "all stop the atoms closer together"}}, {"energy_eV": 3000, "distance_Å": {"r²SCAN": 0.526, "LDA": 0.526, "PBE0": 0.526, "ωB97M-V": 0.526, "Hartree–Fock": 0.527, "MP2": 0.526, "CCSD(T)": 0.526, "ZBL": 0.543, "Kr–C": 0.518, "Molière": 0.564}, "formulas'_errors_in_%_of_r²SCAN's_distance": {"ZBL": 3.2, "Kr–C": -1.5, "Molière": 7.1}, "of_the_methods_but_Hartree–Fock": {"spread_in_%_of_r²SCAN's_distance": 0.1, "against_ZBL": "all stop the atoms closer together"}}]}, "momentum_transfer_cross_section": {"about": "The classical scattering integral of 1 − cos θ over the impact area, at that energy in the centre-of-mass frame, by our own quadrature. A calculated curve counts only where it's positive, so the pair's attraction is left out. The nuclear stopping is the energy that the moving atom loses to one at rest, integrated over the impact area, and so is that area times half its loss in a head-on collision. It's for the elements' mean masses, and leaves out electronic stopping.", "values": [{"energy_eV": 100, "area_Å²": {"r²SCAN": 5.42, "LDA": 5.38, "PBE0": 5.43, "ωB97M-V": 5.44, "Hartree–Fock": 5.5, "MP2": 5.44, "CCSD(T)": 5.46, "ZBL": 5.84, "Kr–C": 4.94, "Molière": 5.34}, "formulas'_errors_in_%_of_r²SCAN's_area": {"ZBL": 7.7, "Kr–C": -8.9, "Molière": -1.6}, "nuclear_stopping": {"Sr on Hg": {"energy_in_the_laboratory_eV": 144, "eV_Å²": {"r²SCAN": 330.0, "ZBL": 355.0}}, "Hg on Sr": {"energy_in_the_laboratory_eV": 329, "eV_Å²": {"r²SCAN": 755.0, "ZBL": 813.0}}}}, {"energy_eV": 300, "area_Å²": {"r²SCAN": 3.46, "LDA": 3.44, "PBE0": 3.46, "ωB97M-V": 3.46, "Hartree–Fock": 3.48, "MP2": 3.46, "CCSD(T)": 3.47, "ZBL": 3.68, "Kr–C": 3.24, "Molière": 3.63}, "formulas'_errors_in_%_of_r²SCAN's_area": {"ZBL": 6.5, "Kr–C": -6.3, "Molière": 4.9}, "nuclear_stopping": {"Sr on Hg": {"energy_in_the_laboratory_eV": 431, "eV_Å²": {"r²SCAN": 631.0, "ZBL": 672.0}}, "Hg on Sr": {"energy_in_the_laboratory_eV": 987, "eV_Å²": {"r²SCAN": 1440.0, "ZBL": 1540.0}}}}, {"energy_eV": 1000, "area_Å²": {"r²SCAN": 1.99, "LDA": 1.98, "PBE0": 1.99, "ωB97M-V": 1.99, "Hartree–Fock": 2.0, "MP2": 1.99, "CCSD(T)": 1.99, "ZBL": 2.09, "Kr–C": 1.88, "Molière": 2.19}, "formulas'_errors_in_%_of_r²SCAN's_area": {"ZBL": 5.2, "Kr–C": -5.4, "Molière": 10.1}, "nuclear_stopping": {"Sr on Hg": {"energy_in_the_laboratory_eV": 1437, "eV_Å²": {"r²SCAN": 1210.0, "ZBL": 1270.0}}, "Hg on Sr": {"energy_in_the_laboratory_eV": 3289, "eV_Å²": {"r²SCAN": 2770.0, "ZBL": 2920.0}}}}, {"energy_eV": 3000, "area_Å²": {"r²SCAN": 1.09, "LDA": 1.09, "PBE0": 1.09, "ωB97M-V": 1.09, "Hartree–Fock": 1.09, "MP2": 1.09, "CCSD(T)": 1.09, "ZBL": 1.16, "Kr–C": 1.05, "Molière": 1.25}, "formulas'_errors_in_%_of_r²SCAN's_area": {"ZBL": 6.2, "Kr–C": -3.5, "Molière": 14.5}, "nuclear_stopping": {"Sr on Hg": {"energy_in_the_laboratory_eV": 4310, "eV_Å²": {"r²SCAN": 1990.0, "ZBL": 2120.0}}, "Hg on Sr": {"energy_in_the_laboratory_eV": 9868, "eV_Å²": {"r²SCAN": 4560.0, "ZBL": 4850.0}}}}]}, "electronic_states": {"about": "In r²SCAN. The screening is the energy as a share of the bare nuclei's repulsion. The spin is the excess of electrons with one spin over those with the other, or 2S. Where S² is well over S(S + 1), the determinant mixes several spin states, and its spin needn't be the true ground state's. Other methods' spins are given where their lowest configuration's differs. A dipole is positive if the second atom's end is. The next configuration's energy is over the lowest's, and is given only where one that was run lies within 1 eV. It has to differ in its numbers of σ, π, δ or φ electrons, or of doubly filled orbitals.", "values": [{"distance_Å": 0.35, "screening": 0.0824, "electrons": "40 σ, 48 π, 23 δ, 7 φ", "spin": 2, "S²": 2.01, "highest_filled_level_eV": -4.44, "dipole_D": -2.05, "starts_tried": 27}, {"distance_Å": 0.4, "screening": 0.065, "electrons": "42 σ, 48 π, 22 δ, 6 φ", "spin": 4, "S²": 6.01, "highest_filled_level_eV": -3.21, "dipole_D": -4.21, "starts_tried": 25}, {"distance_Å": 0.45, "screening": 0.0514, "electrons": "42 σ, 50 π, 22 δ, 4 φ", "spin": 4, "S²": 6.01, "highest_filled_level_eV": -3.02, "dipole_D": -1.7, "next_configuration_eV": 0.75, "starts_tried": 23}, {"distance_Å": 0.5, "screening": 0.0406, "electrons": "42 σ, 50 π, 22 δ, 4 φ", "spin": 4, "S²": 6.01, "highest_filled_level_eV": -2.8, "dipole_D": 0.15, "next_configuration_eV": 0.16, "starts_tried": 26}, {"distance_Å": 0.6, "screening": 0.0264, "electrons": "43 σ, 50 π, 21 δ, 4 φ", "spin": 4, "S²": 6.01, "highest_filled_level_eV": -2.76, "dipole_D": -2.96, "spin_in_other_methods": {"MP2": 2, "CCSD(T)": 2}, "next_configuration_eV": 0.47, "starts_tried": 24}, {"distance_Å": 0.7, "screening": 0.0181, "electrons": "44 σ, 50 π, 20 δ, 4 φ", "spin": 2, "S²": 2.04, "highest_filled_level_eV": -3.06, "dipole_D": -6.87, "next_configuration_eV": 0.52, "starts_tried": 17}, {"distance_Å": 0.8, "screening": 0.0125, "electrons": "44 σ, 50 π, 20 δ, 4 φ", "spin": 2, "S²": 2.03, "highest_filled_level_eV": -3.66, "dipole_D": -5.68, "starts_tried": 18}, {"distance_Å": 0.9, "screening": 0.00865, "electrons": "44 σ, 50 π, 20 δ, 4 φ", "spin": 2, "S²": 2.02, "highest_filled_level_eV": -3.51, "dipole_D": -5.47, "starts_tried": 17}, {"distance_Å": 1.0, "screening": 0.00603, "electrons": "44 σ, 50 π, 20 δ, 4 φ", "spin": 2, "S²": 2.02, "highest_filled_level_eV": -3.49, "dipole_D": -5.73, "starts_tried": 17}, {"distance_Å": 1.1, "screening": 0.00427, "electrons": "44 σ, 50 π, 20 δ, 4 φ", "spin": 2, "S²": 2.02, "highest_filled_level_eV": -3.48, "dipole_D": -6.18, "starts_tried": 18}, {"distance_Å": 1.2, "screening": 0.00306, "electrons": "44 σ, 50 π, 20 δ, 4 φ", "spin": 2, "S²": 2.01, "highest_filled_level_eV": -3.44, "dipole_D": -6.71, "starts_tried": 16}, {"distance_Å": 1.3, "screening": 0.00222, "electrons": "44 σ, 50 π, 20 δ, 4 φ", "spin": 2, "S²": 2.01, "highest_filled_level_eV": -3.34, "dipole_D": -7.21, "starts_tried": 16}, {"distance_Å": 1.4, "screening": 0.00163, "electrons": "44 σ, 50 π, 20 δ, 4 φ", "spin": 2, "S²": 2.01, "highest_filled_level_eV": -3.22, "dipole_D": -7.64, "next_configuration_eV": 0.88, "starts_tried": 16}, {"distance_Å": 1.5, "screening": 0.00121, "electrons": "44 σ, 50 π, 20 δ, 4 φ", "spin": 2, "S²": 2.01, "highest_filled_level_eV": -3.07, "dipole_D": -8.0, "next_configuration_eV": 0.63, "starts_tried": 16}, {"distance_Å": 1.6, "screening": 0.000904, "electrons": "44 σ, 50 π, 20 δ, 4 φ", "spin": 2, "S²": 2.01, "highest_filled_level_eV": -2.92, "dipole_D": -8.31, "next_configuration_eV": 0.4, "starts_tried": 16}, {"distance_Å": 1.8, "screening": 0.000525, "electrons": "45 σ, 49 π, 20 δ, 4 φ", "spin": 2, "S²": 2.0, "highest_filled_level_eV": -3.24, "dipole_D": -1.8, "next_configuration_eV": 0.0, "starts_tried": 18}, {"distance_Å": 2.0, "screening": 0.000306, "electrons": "45 σ, 49 π, 20 δ, 4 φ", "spin": 2, "S²": 2.01, "highest_filled_level_eV": -3.16, "dipole_D": -2.0, "next_configuration_eV": 0.34, "starts_tried": 16}, {"distance_Å": 2.2, "screening": 0.00018, "electrons": "45 σ, 49 π, 20 δ, 4 φ", "spin": 2, "S²": 2.01, "highest_filled_level_eV": -2.96, "dipole_D": -2.23, "next_configuration_eV": 0.46, "starts_tried": 16}, {"distance_Å": 2.4, "screening": 0.000108, "electrons": "45 σ, 49 π, 20 δ, 4 φ", "spin": 2, "S²": 2.01, "highest_filled_level_eV": -2.79, "dipole_D": -2.55, "spin_in_other_methods": {"LDA": 0, "PBE0": 0, "ωB97M-V": 0, "MP2": 0, "CCSD(T)": 0}, "next_configuration_eV": 0.18, "starts_tried": 16}, {"distance_Å": 2.6, "screening": 6.38e-05, "electrons": "46 σ, 48 π, 20 δ, 4 φ", "spin": 0, "S²": 0.0, "highest_filled_level_eV": -3.15, "dipole_D": 1.74, "spin_in_other_methods": {"Hartree–Fock": 2}, "next_configuration_eV": 0.08, "starts_tried": 16}, {"distance_Å": 2.8, "screening": 3.03e-05, "electrons": "46 σ, 48 π, 20 δ, 4 φ", "spin": 0, "S²": 0.0, "highest_filled_level_eV": -3.22, "dipole_D": 1.32, "next_configuration_eV": 0.33, "starts_tried": 15}, {"distance_Å": 3.0, "screening": 1.02e-05, "electrons": "46 σ, 48 π, 20 δ, 4 φ", "spin": 0, "S²": 0.0, "highest_filled_level_eV": -3.29, "dipole_D": 0.96, "next_configuration_eV": 0.55, "starts_tried": 12}, {"distance_Å": 3.25, "screening": -3.27e-06, "electrons": "46 σ, 48 π, 20 δ, 4 φ", "spin": 0, "S²": 0.0, "highest_filled_level_eV": -3.37, "dipole_D": 0.57, "next_configuration_eV": 0.78, "starts_tried": 12}, {"distance_Å": 3.5, "screening": -9.04e-06, "electrons": "46 σ, 48 π, 20 δ, 4 φ", "spin": 0, "S²": 0.0, "highest_filled_level_eV": -3.43, "dipole_D": 0.25, "next_configuration_eV": 0.97, "starts_tried": 12}]}, "convergence_with_the_basis": [{"distance_Å": 0.5, "r²SCAN_eV": {"double_zeta": 3583.2, "triple_zeta": 3554.5, "quadruple_zeta": 3550.2}, "triple_over_quadruple_in_%": 0.1}, {"distance_Å": 1.0, "r²SCAN_eV": {"double_zeta": 266.4, "triple_zeta": 263.9, "quadruple_zeta": 262.7}, "triple_over_quadruple_in_%": 0.5}, {"distance_Å": 1.6, "r²SCAN_eV": {"double_zeta": 25.21, "triple_zeta": 24.74, "quadruple_zeta": 24.57}, "triple_over_quadruple_in_%": 0.7}, {"distance_Å": 2.2, "r²SCAN_eV": {"double_zeta": 3.673, "triple_zeta": 3.586, "quadruple_zeta": 3.552}, "triple_over_quadruple_in_%": 1.0}], "against_VASP": {"about": "How close VASP's PAW files can come. These are other runs than those above: r²SCAN without spin and with Fermi smearing of 0.3 eV, for the pair and its atoms, so that both codes treat spin and occupations alike. The values are free energies. VASP had its PBE-made files, a cubic box of 11 Å and the stated cutoff. Its error is against PySCF with all electrons, and includes those of its frozen cores, its overlapping spheres, its cutoff and its box, and that of PySCF's basis. The box's reached 3.5% in tests with Cs, at 3 eV. VASP's error is given as a percentage only where the all-electron repulsion is over 3 eV. A null is a run that didn't converge or finish, as VASP's may not where its spheres overlap far.", "values": [{"distance_Å": 1.1, "all_electrons_eV": 170.0, "VASP_eV": {"Sr_sv and Hg at 400 eV": 156.6, "Sr_sv_GW and Hg_sv_GW at 900 eV": 193.1}, "error_in_%": {"Sr_sv and Hg at 400 eV": -7.9, "Sr_sv_GW and Hg_sv_GW at 900 eV": 13.6}}, {"distance_Å": 1.2, "all_electrons_eV": 111.9, "VASP_eV": {"Sr_sv and Hg at 400 eV": 110.6, "Sr_sv_GW and Hg_sv_GW at 900 eV": 127.4}, "error_in_%": {"Sr_sv and Hg at 400 eV": -1.2, "Sr_sv_GW and Hg_sv_GW at 900 eV": 13.9}}, {"distance_Å": 1.3, "all_electrons_eV": 75.02, "VASP_eV": {"Sr_sv and Hg at 400 eV": 79.93, "Sr_sv_GW and Hg_sv_GW at 900 eV": 83.62}, "error_in_%": {"Sr_sv and Hg at 400 eV": 6.5, "Sr_sv_GW and Hg_sv_GW at 900 eV": 11.5}}, {"distance_Å": 1.4, "all_electrons_eV": 51.06, "VASP_eV": {"Sr_sv and Hg at 400 eV": 57.5, "Sr_sv_GW and Hg_sv_GW at 900 eV": 55.05}, "error_in_%": {"Sr_sv and Hg at 400 eV": 12.6, "Sr_sv_GW and Hg_sv_GW at 900 eV": 7.8}}, {"distance_Å": 1.5, "all_electrons_eV": 35.22, "VASP_eV": {"Sr_sv and Hg at 400 eV": 40.64, "Sr_sv_GW and Hg_sv_GW at 900 eV": 36.75}, "error_in_%": {"Sr_sv and Hg at 400 eV": 15.4, "Sr_sv_GW and Hg_sv_GW at 900 eV": 4.3}}, {"distance_Å": 1.6, "all_electrons_eV": 24.6, "VASP_eV": {"Sr_sv and Hg at 400 eV": 28.38, "Sr_sv_GW and Hg_sv_GW at 900 eV": 25.07}, "error_in_%": {"Sr_sv and Hg at 400 eV": 15.3, "Sr_sv_GW and Hg_sv_GW at 900 eV": 1.9}}, {"distance_Å": 1.8, "all_electrons_eV": 12.38, "VASP_eV": {"Sr_sv and Hg at 400 eV": 13.85, "Sr_sv_GW and Hg_sv_GW at 900 eV": 12.42}, "error_in_%": {"Sr_sv and Hg at 400 eV": 11.9, "Sr_sv_GW and Hg_sv_GW at 900 eV": 0.3}}, {"distance_Å": 2.0, "all_electrons_eV": 6.371, "VASP_eV": {"Sr_sv and Hg at 400 eV": 6.946, "Sr_sv_GW and Hg_sv_GW at 900 eV": 6.416}, "error_in_%": {"Sr_sv and Hg at 400 eV": 9.0, "Sr_sv_GW and Hg_sv_GW at 900 eV": 0.7}}, {"distance_Å": 2.2, "all_electrons_eV": 3.258, "VASP_eV": {"Sr_sv and Hg at 400 eV": 3.503, "Sr_sv_GW and Hg_sv_GW at 900 eV": 3.303}, "error_in_%": {"Sr_sv and Hg at 400 eV": 7.5, "Sr_sv_GW and Hg_sv_GW at 900 eV": 1.4}}, {"distance_Å": 2.4, "all_electrons_eV": 1.595, "VASP_eV": {"Sr_sv and Hg at 400 eV": 1.713, "Sr_sv_GW and Hg_sv_GW at 900 eV": 1.636}}]}, "run_times": ["a free atom's levels in PySCF, in r²SCAN and then Hartree–Fock, to choose its frozen core, 2 runs (1 atoms): 3 to 8 s each on 16 vCPUs (AMD EPYC).", "all-electron runs of a free atom in PySCF: a search of its configurations in r²SCAN, and then LDA, PBE0, ωB97M-V, Hartree–Fock, MP2 and CCSD(T), 2 runs (1 atoms): 34 to 48 s each on 16 vCPUs (AMD EPYC, Intel Xeon).", "all-electron runs of the pair at each distance in PySCF: a search of its configurations in r²SCAN, and then LDA, PBE0, ωB97M-V, Hartree–Fock, MP2 and CCSD(T) (2 atoms): 9,560 s on 32 vCPUs (AMD EPYC).", "a search of the pair's configurations, in all-electron Hartree–Fock in PySCF (2 atoms): 5,576 s on 32 vCPUs (AMD EPYC).", "all-electron r²SCAN single points without spin in PySCF, of the pair and its atoms (2 atoms): 176 s on 16 vCPUs (AMD EPYC)."]}